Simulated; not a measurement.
{"formula": "Na2Sb5O3(SCN)2F9", "space_group": "P-1", "property": "one free layer's structure and bands, and the energy to peel it off the crystal", "method": {"name": "r²SCAN+rVV10, with HSE06 for the gap that is marked so", "program": "dft", "known_error": "In our tests its exfoliation energies lay within the wide scatter of measurements for three crystals and 35% under the one measurement for a fourth, the gaps of 11 monolayers were on average a fifth narrower than tunnelling spectra give on a substrate (which itself narrows them), and the ionisation energies of three dichalcogenides were within 0.15 eV of the usual values on a substrate, so that with the narrow gaps their affinities came out 0.4 to 0.6 eV too large, while wide-gap BN's ionisation energy was 1.5 eV too small. Those tests were all without HSE06."}, "notes": ["Here k is in the reciprocal vectors of the layer's cell.", "The layer's other figures leave out spin–orbit coupling.", "The shortest contact between the crystal's layers is C–S.", "The layer was relaxed with about 14 Å of vacuum between its images, keeping its symmetry, and wasn't tested for distortions or unstable vibrations. Its cell is converged to about 0.3% by its stress, with any steps made between relaxations in fixed cells.", "The space group and the ground state are the bulk crystal's, as are the sizes of the errors in the later notes, though their warnings about the method hold for the layer too.", "The remaining notes are on the crystal's structure and ground state.", "The gap in r²SCAN+rVV10 is typically 20 to 30% too narrow, by our tests."], "caution": "Some of these results are doubtful; see the notes after them.", "values": {"exfoliation_energy_meV_per_Å2": null, "exfoliation_energy_without_relaxing_the_layer_meV_per_Å2": 28.0, "layer_band_gap_eV": null, "layer_spacing_in_the_crystal_Å": 12.4, "shortest_contact_between_layers_Å": 3.38}, "structure": {"free_layer": {"layer_group_in_its_standard_setting": "p-1", "cell": {"a": 6.91, "b": 9.199, "gamma": 96.68}, "columns": ["element", "x", "y", "height_Å"], "atoms": [["Na", 0.3449, 0.1176, -0.909], ["Na", 0.1182, 0.6845, -0.499], ["Na", 0.8818, 0.3155, 0.499], ["Na", 0.6551, 0.8824, 0.909], ["Sb", 0.5526, 0.2297, -4.425], ["Sb", 0.3295, 0.8262, -3.789], ["Sb", 0.0299, 0.3553, -2.933], ["Sb", 0.7789, 0.9715, -2.863], ["Sb", 0.5934, 0.6029, -1.478], ["Sb", 0.4066, 0.3971, 1.478], ["Sb", 0.2211, 0.0285, 2.863], ["Sb", 0.9701, 0.6447, 2.933], ["Sb", 0.6705, 0.1738, 3.789], ["Sb", 0.4474, 0.7703, 4.425], ["C", 0.0832, 0.1363, -5.574], ["C", 0.8411, 0.6115, -4.687], ["C", 0.1589, 0.3885, 4.687], ["C", 0.9169, 0.8637, 5.574], ["O", 0.5437, 0.0182, -3.952], ["O", 0.7957, 0.214, -3.267], ["O", 0.5698, 0.784, -2.866], ["O", 0.4302, 0.216, 2.866], ["O", 0.2043, 0.786, 3.267], ["O", 0.4563, 0.9818, 3.952], ["N", 0.215, 0.1303, -4.817], ["N", 0.8263, 0.5028, -4.031], ["N", 0.1737, 0.4973, 4.031], ["N", 0.785, 0.8697, 4.817], ["S", 0.8999, 0.1443, -6.546], ["S", 0.8547, 0.7586, -5.557], ["S", 0.1453, 0.2414, 5.557], ["S", 0.1001, 0.8557, 6.546], ["F", 0.4355, 0.2732, -2.705], ["F", 0.2207, 0.6438, -2.681], ["F", 0.2334, 0.9238, -2.224], ["F", 0.0565, 0.2027, -1.477], ["F", 0.9201, 0.4532, -1.395], ["F", 0.8303, 0.7492, -1.18], ["F", 0.6573, 0.0215, -1.156], ["F", 0.3154, 0.4535, -0.43], ["F", 0.4517, 0.7317, -0.349], ["F", 0.5483, 0.2683, 0.349], ["F", 0.6846, 0.5465, 0.43], ["F", 0.3427, 0.9785, 1.156], ["F", 0.1697, 0.2508, 1.18], ["F", 0.0799, 0.5468, 1.395], ["F", 0.9435, 0.7973, 1.477], ["F", 0.7666, 0.0762, 2.224], ["F", 0.7793, 0.3562, 2.681], ["F", 0.5645, 0.7268, 2.705]], "relaxed_in": "r²SCAN+rVV10"}, "bulk_crystal": {"cell": {"a": 6.926, "b": 9.351, "c": 13.028, "alpha": 74.77, "beta": 79.04, "gamma": 82.22}, "sites": [["Na", "2i", 0.1129, 0.2783, 0.0329], ["Na", "2i", 0.3287, 0.8536, 0.0777], ["Sb", "2i", 0.0339, 0.4325, 0.7655], ["Sb", "2i", 0.2273, 0.0785, 0.2945], ["Sb", "2i", 0.295, 0.0458, 0.7733], ["Sb", "2i", 0.4446, 0.6419, 0.882], ["Sb", "2i", 0.4528, 0.6566, 0.3576], ["C", "2i", 0.0426, 0.286, 0.5458], ["C", "2i", 0.2618, 0.7361, 0.6243], ["O", "2i", 0.2732, 0.2998, 0.7311], ["O", "2i", 0.4419, 0.8779, 0.3052], ["O", "2i", 0.5056, 0.8598, 0.7728], ["N", "2i", 0.0994, 0.7282, 0.3868], ["N", "2i", 0.2661, 0.6069, 0.6669], ["S", "2i", 0.2631, 0.9104, 0.566], ["S", "2i", 0.2452, 0.3019, 0.46], ["F", "2i", 0.0275, 0.7594, 0.1196], ["F", "2i", 0.1298, 0.4766, 0.8858], ["F", "2i", 0.1494, 0.2889, 0.205], ["F", "2i", 0.1809, 0.0298, 0.162], ["F", "2i", 0.1983, 0.7801, 0.9029], ["F", "2i", 0.3059, 0.5367, 0.0344], ["F", "2i", 0.3633, 0.0523, 0.913], ["F", "2i", 0.3832, 0.6435, 0.222], ["F", "2i", 0.4473, 0.2642, 0.0246]], "relaxed_in": "r²SCAN+rVV10", "starting_structure": "a calculated one from the Materials Project"}}, "ground_state": {"method": "r²SCAN+rVV10", "program": "dft", "energy_above_hull_meV_per_atom": 78, "magnetic_order": "none"}, "notes_on_the_results": {"notes": ["As the free layer relaxes it breaks or forms bonds (F–Na goes from 2.96 to 2.55 Å), so it's no longer the crystal's layer. So the relaxed layer's figures are unreliable, and none is given as a value. Its structure is given as its runs left it.", "The layer's gap comes out indirect, with its valence top at Γ and its conduction bottom at a point near k = (0.28, −0.5), but by under 0.1 eV, too little for the method to settle.", "In HSE06, by the DFT code, at the same positions and without spin–orbit coupling, the layer's gap is 4.28 eV, direct or nearly so. The crystal's gap in HSE06 is 4.06 eV.", "In the DFT code's r²SCAN+rVV10, the layer's gap is 3.53 eV with spin–orbit coupling and 3.60 eV without."]}, "run_times": {"this_property": ["r²SCAN+rVV10 single point, 8 runs (50 atoms): from 11 s (12 k-points, cell with vacuum) to 24 s (36 k-points) on 16 vCPUs (AMD EPYC), summing to 2.5 min.", "r²SCAN+rVV10 relaxation in a fixed cell, 5 runs (50 atoms, 12 k-points, cell with vacuum): from 33 s (7 steps) to 67 s (10 steps) on 16 vCPUs (AMD EPYC), summing to 4.2 min.", "r²SCAN+rVV10 single point with band energies, 6 runs (50 atoms, 12 k-points, cell with vacuum): from 29 s (bands at 17 k-points) to 78 s (bands at 50 k-points) on 16 vCPUs, summing to 5.3 min.", "HSE06 single point with band energies, 2 runs (50 atoms): 37 s (8 k-points, bands at 3 k-points) and 65 s (6 k-points, bands at 2 k-points, cell with vacuum) on 32 vCPUs (AMD EPYC).", "r²SCAN+rVV10+SOC single point with band energies (50 atoms, 9 k-points, bands at 14 k-points, cell with vacuum): 87 s on 16 vCPUs (AMD EPYC).", "Together these used 4.5 vCPU-hours."]}}